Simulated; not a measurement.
{"formula": "CsRbK2I4", "space_group": "P2/m", "property": "relaxed structure and formation energy", "method": {"name": "r²SCAN+rVV10", "program": "our DFT code"}, "notes": ["A learned potential took the relaxation's first steps, and DFT finished it. No distortion of lower symmetry was looked for, except any that an order of spins or orbitals brings, so the crystal may be unstable against one.", "The values with spin–orbit coupling rest on a further run, with no atom moved. All the others leave it out. In our tests on six compounds, our DFT code and VASP differed by 0.01 eV per atom on average in the coupling's effect on the formation energy.", "The hull is built from a list of measured and predicted phases of these elements, in the same method. Most of those were relaxed by a learned potential and then loosely by DFT, which in a few left the potential's cell as it was.", "A label such as K1 counts that element's sites, in the structure's order.", "The formation energy is relative to bcc Cs, bcc Rb, bcc K and solid I₂.", "Our list of phases has no other structure of this formula, so none was compared.", "The gap of a halide in r²SCAN+rVV10 is typically 25 to 35% too narrow, by our tests.", "With spin–orbit coupling a gap in r²SCAN+rVV10 is usually too narrow, so it needn't be nearer the real one than the gap without."], "values": {"formation_energy_eV_per_atom": -1.707, "energy_above_hull_meV_per_atom": 17, "cohesive_energy_eV_per_atom": 2.87, "band_gap_eV": 4.43, "gap_is_direct": true, "least_direct_gap_eV": 4.43, "density_g_per_cm3": 3.5, "volume_Å3_per_atom": 47.64, "magnetic_order": "none", "formation_energy_with_spin_orbit_eV_per_atom": -1.694, "band_gap_with_spin_orbit_eV": 4.12, "least_direct_gap_with_spin_orbit_eV": 4.12, "dimensions_of_bonding": 3, "is_polar": false, "nearest_neighbours_Å": {"K–I": 3.5, "Rb–I": 3.69, "Cs–I": 3.76}, "neighbours": {"Cs": "6 I at 3.76 Å [CsI₆ octahedron, angles 85 to 95°]", "Rb": "6 I at 3.69 Å [RbI₆ octahedron, angles 86 to 94°]", "K1": "6 I at 3.57 Å [KI₆ octahedron, angles 86 to 94°]", "K2": "6 I at 3.50 Å [KI₆ octahedron, angles 86 to 94°]", "I1": "3 K (1 at 3.50 and 2 at 3.57 Å), 2 Rb at 3.69 Å and 1 Cs at 3.76 Å", "I2": "3 K (2 at 3.50 and 1 at 3.57 Å), 1 Rb at 3.69 Å and 2 Cs at 3.76 Å"}, "lowest_mixture_of_other_formulas": [{"formula": "KI", "space_group": "Fm-3m", "share_of_atoms": 0.5, "formation_energy_eV_per_atom": -1.693, "structure_is_from": "the Materials Project"}, {"formula": "CsI", "space_group": "Pm-3m", "share_of_atoms": 0.25, "formation_energy_eV_per_atom": -1.802, "structure_is_from": "the Materials Project"}, {"formula": "RbI", "space_group": "Fm-3m", "share_of_atoms": 0.25, "formation_energy_eV_per_atom": -1.71, "structure_is_from": "the Materials Project"}], "energy_above_that_mixture_meV_per_atom": 17}, "structure": {"cell": {"a": 8.859, "b": 5.104, "c": 8.927, "beta": 109.24}, "sites": [["Cs", "1a", 0, 0, 0], ["Rb", "1e", 0.5, 0.5, 0], ["K", "1f", 0, 0.5, 0.5], ["K", "1g", 0.5, 0, 0.5], ["I", "2m", 0.2511, 0, 0.7334], ["I", "2n", 0.264, 0.5, 0.2721]], "relaxed_in": "r²SCAN+rVV10", "before_relaxation": {"source": "a calculated one from the Alexandria database", "space_group": "P2/m", "cell": {"a": 9.07, "b": 5.231, "c": 9.1, "beta": 109.39}, "sites": [["Cs", "1a", 0, 0, 0], ["Rb", "1e", 0.5, 0.5, 0], ["K", "1f", 0, 0.5, 0.5], ["K", "1g", 0.5, 0, 0.5], ["I", "2m", 0.2503, 0, 0.7346], ["I", "2n", 0.2632, 0.5, 0.2701]]}}, "notes_on_the_results": {"notes": ["No moments survive from a start with parallel spins.", "The band gap is direct, at Γ."], "on_the_method": {"known_error": "On compounds with a large volume per atom in our tests, it missed measured formation enthalpies by 0.06 eV per atom and volumes by 1.7% on average. Its competing phases and elements may have used any of our builds. Put on one zero, their energies agreed within 0.13 meV per atom in nine of ten, but about one magnetic run in fifty ended in another state."}}, "run_times": {"relaxation_and_ground_state": ["The learned potential PET-MAD, first guess at the structure, which DFT may not use (8 atoms): 12 s on 4 vCPUs (AMD EPYC).", "Our DFT code, r²SCAN+rVV10 single point, 2 runs (8 atoms): 9 s (16 k-points) and 24 s (32 k-points, spin-polarised) on 4 vCPUs (Intel Xeon).", "Our DFT code, r²SCAN+rVV10 relaxation, 2 runs (8 atoms): 9 s (32 k-points, 5 steps) and 11 s (120 k-points, 2 steps) on 16 vCPUs (Intel Xeon).", "Our DFT code, r²SCAN+rVV10 single point with band energies (8 atoms, 32 k-points, bands at 46 k-points): 13 s on 16 vCPUs (Intel Xeon).", "Our DFT code, r²SCAN+rVV10 single point with band energies (8 atoms, 32 k-points, bands at 5 k-points): 11 s on 4 vCPUs (Intel Xeon).", "Our DFT code, r²SCAN+rVV10+SOC single point with band energies, 2 runs (8 atoms, 16 k-points): 7 s (with a search for the band edges over many further k-points) and 11 s (bands at 10 k-points) on 16 vCPUs.", "Together these used 17 vCPU-minutes."]}}